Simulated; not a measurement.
{"formula": "Zr5Sb3S", "space_group": "P6_3/mcm", "property": "surface energy and work function", "of": {"face": "(0 0 0 1)", "terminations": ["Zr3Sb3, with Zr2S at 1.52 Å beneath it as cut", "Zr2S, with Zr3Sb3 at 1.52 Å beneath it as cut"]}, "method": {"name": "r²SCAN on a slab", "program": "dft", "known_error": "In our r²SCAN tests, work functions were 0.2 eV too low on average and up to 0.7 (37 faces of 16 crystals), and five elements' mean surface energies within 21% of measurement; compounds' are untested."}, "notes": ["The surface stress is rough: in our test on one face of a metal, it went from 0.8 to 1.9 N/m with the mesh and the thickness.", "The cut breaks 22.6 Zr–Zr (3.04 to 3.71 Å), 19.3 Zr–Sb (3.01 to 3.29 Å) and 4.8 Zr–S (2.61 Å) bonds per nm², for the two new faces together.", "The slab's two sides differ, so its energy and stress are their means, and any pair of numbers is in the order of the terminations.", "The slab is bare and stoichiometric. A learned potential (PET-OMat) chose its cut and starting positions, from which r²SCAN relaxed it, with its middle held. A reconstruction may have been missed, and no other thickness was tried.", "The values leave out spin–orbit coupling."], "structure": {"cell": {"a": 8.463, "c": 6.089}, "sites": [["Zr", "4d", "1/3", "2/3", 0], ["Zr", "6g", 0.2507, 0, 0.25], ["Sb", "6g", 0.6022, 0, 0.25], ["S", "2b", 0, 0, 0]], "relaxed_in": "r²SCAN", "starting_structure": "a calculated one from the Materials Project", "slab": {"atoms": 36, "thickness_A": 12.2, "surface_cell": {"a": 8.46, "b": 8.46, "gamma": 120.0}}}, "values": {"mean_surface_energy_J_per_m2": 1.28, "work_function_eV": [3.81, 3.08], "mean_tensile_surface_stress_averaged_over_directions_N_per_m": 0.7, "outer_atoms_move_out_from_slab_middle_A": [{"Zr": -0.37, "Sb": 0.07}, {"Zr": -0.17, "S": 0.01}]}, "ground_state": {"method": "r²SCAN", "program": "dft", "energy_above_hull_meV_per_atom": 0, "magnetic_order": "none"}, "notes_on_the_results": {"notes": ["Another cut of this face gives 1.16 J/m²."]}, "run_times": {"this_property": ["The learned potential PET-OMat, first guess at the structure, which DFT may not use (18 atoms): 10 s on 4 vCPUs (Intel Xeon).", "The learned potential PET-OMat, screening and relaxations of candidate slabs, 3 runs (at most 112 atoms): from 75 s (1 face) to 4.6 min (12 faces) on 16 vCPUs (AMD EPYC), summing to 7.1 min.", "r²SCAN relaxation in a fixed cell, 3 runs (cell with vacuum): from 24 s (36 atoms, 30 k-points, 4 steps) to 4.9 min (90 atoms, 12 k-points, 6 steps) on 16 vCPUs (AMD EPYC), summing to 7.2 min.", "r²SCAN relaxation in a fixed cell (36 atoms, 25 k-points, cell with vacuum, 5 steps): 99 s on 4 vCPUs (Intel Xeon 6975P-C).", "r²SCAN single point, 5 runs: from 34 s (18 atoms, 567 k-points) to 2.7 min (90 atoms, 24 k-points, cell with vacuum) on 16 vCPUs, summing to 5.8 min.", "r²SCAN single point (18 atoms, 648 k-points): 7 s on one H100 GPU.", "r²SCAN single point, 2 runs: 32 s (18 atoms, 539 k-points) and 72 s (36 atoms, 49 k-points, cell with vacuum) on 4 vCPUs (AMD EPYC 9R45).", "Together these used 5.6 vCPU-hours and 7 s of an H100.", "These runs were for 4 cuts of its faces together."]}}